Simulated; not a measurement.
{"property": "migration barrier of a dopant or an impurity", "host": "SnO", "host_structure": "tetragonal", "guest": "Au", "defect": "interstitial Au", "charge": 1, "unpaired_electrons": 0, "choice_of_charge": "A rough first look in r²SCAN tried the charges +3, +1 and −1, and set aside +3, for which it had no lowest form that held its carriers. This one was taken as the lowest of the rest over part of the gap. It needn't be the stable one at a given Fermi level.", "definition": "The highest point of the lowest path that was found on which the guest can travel without end in at least one direction, counted from the defect's lowest form (a form is a relaxed local minimum), at a fixed charge and spin. As for diffusion in equilibrium, the path needn't pass through that form, though a guest that starts there has to get out of it first. The guest may take a host atom's site while that atom stays beside it (within 3.3 Å for the lowest form, unless the path has a lower one, and about 4.7 Å on the way, or 0.3 Å more in the larger cell). It leaves out the energy to form the defect, and any trapping at others.", "method": "Plane-wave PAW DFT in our DFT code, on the host's r²SCAN lattice, with the supercell fixed and all atoms free. Forms were relaxed from many starts and joined by climbing-image elastic bands, in r²SCAN at 420 eV, in 64 sites with one mean-value k-point. The search then went on from its low forms and hops in 216 sites with one mean-value k-point. In all it took 62 relaxations and 39 bands in r²SCAN. r²SCAN's barrier is from single points on the deciding structures, at 520 eV with 2×2×2 k-points. HSE06's adds to each of those the change from r²SCAN to HSE06 in the 64-site cell, where both relaxed the forms and the bands. HSE06 had no search of its own. The barrier has no spin polarisation. Single points at 420 eV, with the searches' k-points, then tested the lowest form and the highest saddle against r²SCAN's triplet and, if that lay under 2.5 eV above, against a start with opposite spins. Warnings about magnetism can come from those. A charged cell has a uniform background, and no correction, which would nearly cancel in a barrier. There is no zero-point, thermal, spin–orbit or added dispersion term.", "known_errors": "Against measured barriers of interstitials, r²SCAN missed 13 in covalent semiconductors, mostly silicon, by 0.11 eV on average (at worst 0.75 too low); 5 of H, Li and He in TiO₂, SnO₂ and In₂O₃ by 0.42 eV on average (at worst 1.15 too low); and 10 loosely measured ones, most in nitrides, by 0.43 eV on average (at worst 1.15 too low). HSE06 did about as well. None was of a halogen or in HfO₂, ZrO₂ or Al₂O₃, and a measured barrier can include trapping or be along a harder direction. The search can miss a lower form or path. A second one, with other random starts and twice the effort, moved 3 of 97 barriers by over 0.1 eV. VASP, on the same structures, came within 0.02 eV of 18 r²SCAN barriers of closed-shell defects in hosts with a gap, on average, and 0.11 at worst.", "migration_barrier_eV": {"r2SCAN": 0.3, "HSE06": 0.33}, "r2SCAN_barrier_is_for_travel": "within the (0 0 1) plane", "directions": {"about": "These are r²SCAN's as relaxed, and those by extent count from form A. Directions and planes are in the conventional cell, and stand for their equivalents, which together may span more dimensions than one path does. All but the lowest had a lighter search, and so are upper bounds.", "r2SCAN_barriers_by_extent_of_travel_eV": {"within the (0 0 1) plane": 0.3, "in all three dimensions": 2.91}}, "path": {"about": "Structures and energies here are r²SCAN's as relaxed, before the final single points, and energies count from form A. A letter stands for all of a form's copies by symmetry, and a hop may be taken either way. Up to five of the lowest forms are listed, with those on the path. Other atoms than those named may lie well off their sites.", "forms": {"A": {"r2SCAN_energy_eV": 0.0, "is": "Au between the sites. Nearest to the guest are 4 Sn at 2.58 Å and 2 O at 3.14 Å."}, "B": {"r2SCAN_energy_eV": 0.64, "is": "Au between the sites. Nearest to the guest are 1 Sn at 2.47 Å, 4 Sn at 2.91 to 2.92 Å and 4 O at 2.99 to 3.00 Å."}, "C": {"r2SCAN_energy_eV": 1.84, "is": "Au between the sites, with a displaced O atom 3.2 Å from it. Nearest to the guest are 4 Sn at 2.61 to 2.76 Å, 4 O at 2.94 to 3.19 Å and 1 Sn at 3.10 Å."}, "D": {"r2SCAN_energy_eV": 2.78, "is": "Au between the sites. Nearest to the guest are 2 O at 1.97 Å."}}, "hops": [{"hop": 1, "between": ["A", "A"], "largest_moves": "Au by 2.7 Å", "r2SCAN_energies_along_it_eV": [0.0, 0.06, 0.25, 0.3, 0.25, 0.06, 0.0], "is_the_highest": true}], "a_sequence_of_hops_that_repeats": [1], "at_the_highest_saddle": "Nearest to the guest are 2 Sn at 2.49 Å."}, "r2SCAN_as_relaxed_by_sites_in_the_supercell_eV": {"64": 0.26, "216": 0.3, "64, for the larger cell's form and saddle": 0.26}, "structures": {"about": "The cells are the host's r²SCAN ones. The atoms are those within 4.5 Å of the guest, in Å from it, as r²SCAN relaxed them. The saddle needn't lie beside the lowest form.", "space_group": "P4/nmm (129)", "conventional_cell_ang": [[3.808, 0.0, 0.0], [0.0, 3.808, 0.0], [0.0, 0.0, 4.94]], "supercell_ang": [[-11.423, 11.423, 0.0], [-11.423, -11.423, 0.0], [11.423, 0.0, 14.819]], "lowest_form": ["Au 0.00 0.00 0.00", "Sn 1.81 0.00 -1.84", "Sn 0.00 -1.82 1.84", "Sn -1.82 0.00 -1.84", "Sn 0.00 1.82 1.84", "O 0.00 0.00 3.14", "O 0.00 0.00 -3.14", "O 1.89 1.92 -2.78", "O -1.89 1.92 -2.78", "O -1.92 -1.89 2.78", "O 1.92 -1.89 2.78", "O 1.92 1.89 2.78", "O -1.92 1.89 2.78", "O 1.89 -1.92 -2.78", "O -1.89 -1.92 -2.78", "Sn 3.75 1.88 1.45", "Sn 3.75 -1.88 1.45", "Sn -3.75 1.88 1.45", "Sn 1.88 -3.75 -1.46", "Sn -1.88 -3.75 -1.46", "Sn 1.87 3.75 -1.45", "Sn -3.75 -1.87 1.45", "Sn -1.88 3.75 -1.45", "Sn 2.03 0.00 3.98", "Sn 0.00 2.03 -3.98", "Sn 0.00 -2.03 -3.98", "Sn -2.03 0.00 3.98"], "highest_saddle": ["Au 0.00 0.00 0.00", "Sn 1.00 -1.00 -2.05", "Sn -1.00 1.00 2.05", "Sn 2.73 0.96 1.53", "Sn 0.96 2.73 -1.53", "Sn -2.73 -0.96 -1.53", "O 0.93 1.01 2.97", "O 1.01 0.93 -2.97", "O -0.93 -1.01 -2.97", "Sn -0.96 -2.73 1.53", "O -1.01 -0.93 2.97", "O 2.80 -0.92 2.66", "O -2.80 0.92 -2.66", "O -0.92 2.80 -2.66", "O 0.92 -2.80 2.66", "O -1.00 2.92 2.81", "O 2.92 -1.00 -2.81", "O 1.00 -2.92 -2.81", "O -2.92 1.00 2.81", "Sn -2.78 2.78 -1.42", "Sn 2.78 -2.78 1.42", "Sn -1.00 1.00 -3.96", "Sn 1.00 -1.00 3.96"]}, "warnings_in_any_run_including_those_set_aside": {"cutoff_below_recommended": "The cutoff of 420 eV is below the recommended 500 eV.", "lost_moment": "An atom or the cell lost its initial magnetic moment.", "neb_end_point": "The last end point has a residual force of 0.0599 eV/Å, so the barrier from this end point is underestimated.", "barrier_in_doubt": "The path is highest at an end point, so it has no barrier, to the accuracy of force_tolerance.", "no_starting_moments": "The calculation may have missed a lower-energy magnetic state."}, "run_times": ["a first look at one charge, with several r²SCAN relaxations side by side, in our DFT code (65 atoms): 226 s on 16 vCPUs (AMD EPYC).", "a stretch of the search, which is many r²SCAN relaxations and elastic bands, in our DFT code, 3 runs (65 to 217 atoms): 1,136 to 7,225 s each on 16 vCPUs (AMD EPYC).", "r²SCAN single point, in our DFT code, 2 runs (65 atoms): 17 s each on 16 vCPUs (AMD EPYC).", "r²SCAN single point, at the higher cutoff and on the finer mesh, in our DFT code, 2 runs (217 atoms): 361 to 378 s each on 16 vCPUs (AMD EPYC).", "relaxations in r²SCAN and then in HSE06, in our DFT code (65 atoms): 88 s on 16 vCPUs (AMD EPYC).", "elastic bands in r²SCAN and then in HSE06, with their ends' relaxations, in our DFT code (65 atoms): 378 s on 16 vCPUs (AMD EPYC).", "HSE06 single point, in our DFT code (65 atoms): 51 s on 16 vCPUs (AMD EPYC).", "r²SCAN single points that test a closed shell against spin-polarised states, in our DFT code (217 atoms): 824 s on 16 vCPUs (AMD EPYC).", "r²SCAN and HSE06 single points that test a closed shell against spin-polarised states, in our DFT code, 2 runs (65 atoms): 370 to 418 s each on 16 vCPUs (AMD EPYC)."]}